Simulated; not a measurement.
{"formula": "RbAcPdO3", "space_group": "C2/m", "property": "spin–orbit splittings at the band edges", "method": {"name": "r²SCAN with spin–orbit coupling", "program": "dft", "known_error": "In our tests on 11 semiconductors with no atom heavier than tellurium, r²SCAN's split-off energies were typically 5% under the measured ones (in Carrier and Wei, arXiv:cond-mat/0403409), while its gaps are usually too narrow, and its spin splittings have had only one test against measurement (Sakano et al., arXiv:1205.3005)."}, "notes": ["The bands, and so the gap, were made self-consistent with spin–orbit coupling, with no atom moved.", "The crystal has an inversion, which with time reversal keeps every level twofold, so no band's spins are split.", "Coordinates of k are in the reciprocal axes of the conventional cell."], "caution": "The crystal's structure or ground state is in some doubt; see the notes after the results.", "structure": {"cell": {"a": 13.871, "b": 4.051, "c": 7.907, "beta": 106.02}, "sites": [["Rb", "4i", 0.1381, 0, 0.0633], ["Pd", "4i", 0.4927, 0, 0.72], ["Ac", "4i", 0.1503, 0, 0.5848], ["O", "4i", 0.0072, 0, 0.3092], ["O", "4i", 0.3371, 0, 0.6315], ["O", "4i", 0.3538, 0, 0.2171]], "relaxed_in": "r²SCAN", "starting_structure": "a calculated one from the Alexandria database"}, "values": {"r²SCAN_gap_without_the_coupling_eV": 0.51, "r²SCAN_gap_with_the_coupling_eV": 0.52, "valence_top_at": "near k = (0, 0.48, 0)", "conduction_bottom_at": "zone-boundary point k = (1, 0, 0)", "valence_spin_splitting_meV": 0, "valence_spin_splitting_coefficient_α_eV_Å": 0, "conduction_spin_splitting_meV": 0, "conduction_spin_splitting_coefficient_α_eV_Å": 0}, "ground_state": {"method": "r²SCAN", "program": "dft", "energy_above_hull_meV_per_atom": 0, "magnetic_order": "none"}, "notes_on_the_results": {"notes": ["Without the coupling, neither edge is a threefold level that lies clear of the other bands, so no split-off energy is given.", "The remaining notes are on the crystal's structure and ground state.", "In our tests on compounds of Rh, Ir, Pd, Pt or Au with oxygen or a halogen, so narrow a gap in r²SCAN was typically 45 to 65% narrower than HSE06's, which may itself be too wide."]}, "run_times": {"this_property": ["r²SCAN+SOC single point with band energies (12 atoms, 80 k-points, with a search for the band edges over many further k-points): 9.7 min on 16 vCPUs (Intel Xeon)."]}}